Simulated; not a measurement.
{"formula": "Ca3N2", "space_group": "Ia-3", "property": "electronic permittivity and Born charges", "method": {"name": "HSE06 perturbation theory, with the ions held, on the structure from r²SCAN", "program": "dft", "known_error": "In our tests of HSE06 on 19 crystals without moments, the electronic permittivity was typically 2% from the measured one, and at worst 35% too low."}, "notes": ["Those differ slightly, which adds to the error of any difference between the runs, and can by itself fail a check.", "The indices and the reflectance, at normal incidence, hold well below the gap and above the vibrations, and the polarisability is by Clausius and Mossotti's relation.", "Tensors have x along a and y in the plane of a and b, and a Born tensor is that of the atom at its site's listed position, with a row for each direction of the field. An element's sites are numbered in the structure's order.", "The structure's stability wasn't tested in HSE06.", "The remaining notes are on the crystal's structure and ground state.", "The gap in r²SCAN is typically 20 to 30% too narrow, by our tests."], "caution": "Some of these results are doubtful; see the notes after them.", "structure": {"cell": {"a": 11.402}, "sites": [["Ca", "48e", 0.096, 0.1396, 0.6326], ["N", "8a", 0, 0, 0], ["N", "24d", 0.2893, 0, 0.25]], "relaxed_in": "r²SCAN", "starting_structure": "a calculated one from the Materials Project"}, "values": {"electronic_permittivity": 5.0, "refractive_index": 2.24, "principal_refractive_indices": [2.235, 2.235, 2.235], "birefringence": 0.0, "reflectance_below_the_gap": 0.146, "electronic_polarisability_Å3_per_formula_unit": 12.6, "electronic_permittivity_tensor": [[5.0, 0, 0], [0, 5.0, 0], [0, 0, 5.0]], "born_charges_e": [{"site": "Ca", "mean": 1.93, "tensor": [[1.78, -0.16, 0.02], [-0.07, 1.85, -0.05], [0.01, -0.01, 2.17]]}, {"site": "N1", "mean": -2.88, "tensor": [[-2.88, 0.24, 0.24], [0.24, -2.88, 0.24], [0.24, 0.24, -2.88]]}, {"site": "N2", "mean": -2.9, "tensor": [[-2.89, 0, 0], [0, -2.86, -0.31], [0, -0.3, -2.96]]}]}, "ground_state": {"method": "r²SCAN", "program": "dft", "energy_above_hull_meV_per_atom": 0, "magnetic_order": "none"}, "notes_on_the_results": {"notes": ["The field's k-mesh was a little too coarse. So HSE06's response is corrected by two thirds of the change that r²SCAN shows from that mesh to a converged one, since HSE06's electronic permittivity changed by about that share in our tests. Uncorrected, the mean electronic permittivity is 4.96."]}, "run_times": {"this_property": ["HSE06 single point (40 atoms, 2×2×2 k-mesh): 25 s on 16 vCPUs (AMD EPYC).", "HSE06 DFPT permittivity and Born charges with their ground state (40 atoms, 2×2×2 k-mesh): 8.8 min on 32 vCPUs (AMD EPYC).", "r²SCAN DFPT permittivity and Born charges with their ground state (40 atoms, 2×2×2 k-mesh): 84 s on 16 vCPUs (AMD EPYC).", "r²SCAN DFPT permittivity and Born charges with their ground state (40 atoms, 3×3×3 k-mesh, further k-points of its own for the field's response): 88 s on 16 vCPUs (AMD EPYC).", "Together these used 5.6 vCPU-hours."]}}